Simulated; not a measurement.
{"film": "amorphous In–Ga–Zn oxide (In:Ga:Zn = 3:2:1)", "defect": "one added H", "method": "Plane-wave PAW DFT in VASP 6.6.1, with the potentials In_d, Ga_d_GW, Zn, O and H, at 450 eV, in a periodic amorphous cell of about 72 metal atoms, made self-consistent at the one k-point (¼, ¼, ¼). Each run begins with a rough one in PBEsol, which in a charged cell gives a BRMIX warning, as it starts from neutral atoms. Every run is a single point at a structure that r²SCAN relaxed in our DFT code, in a cell that a learned potential had quenched. A defect's structure is a minimum from a search about one site. It needn't be the lowest there, nor its charge the stable one. The cell has one defect for about 100 O, and a uniform background cancels any charge. Its O are matched to the perfect film's by the least movement, which also names any vacant site, and a distance from the defect is from the nearest of that site and its H. The O K edge is the absorption of X-rays by one O's 1s electron, in the dipole approximation, as the mean of three polarisations. The cell is made self-consistent, without spin, with a whole 1s electron or half of one taken from that O and from the cell, in the meta-GGA r²SCAN or LAK. With that density held, the empty levels are found at four special k-points. A line's energy is its level, plus the cost in total energy of the whole hole in the same functional, plus one constant for each method, which puts crystalline ZnO's highest peak at 537.6 eV, the median of seven published spectra, which span 1.1 eV. Lines are Gaussians, 1 eV wide at half height, and there are no vibrations or excitations of a second electron. Everything is for 528 to 548 eV. The edge is where the cross-section first reaches 0.25 Mb, the mean energy is weighted by it, and a peak is a maximum that stands out by 3% of the highest. An initial-state shift is the depth of r²SCAN's 1s level with no hole, less the mean in the perfect cell. For that, the levels of the half of the atoms that lie furthest from the defect are aligned with the perfect cell's. The O is the hydroxyl's, or at a vacancy the one within 4 Å whose level the vacancy changes most, up or down. It's compared with the O at the same site of the perfect film. A film's spectrum would be the mean over all its O. The initial-state shifts aren't corrected for the charged defect's periodic images or background. In, Ga and Zn count as bonded to O within 2.65, 2.35 and 2.5 Å, and to H within 2.45, 2.2 and 2.25, and H to O within 1.3.", "film's_making": "The film is modelled by 8 cubic, periodic and stoichiometric cells of 174 atoms, with no surface and no hydrogen of their own. A learned potential cooled each from a melt, at 10 K/ps from 1,900 to 700 K, at no pressure. r²SCAN relaxed the cells to zero pressure, though a cube keeps a shear stress of about 1 GPa, and aged them: it put a vacancy (neutral, and +2) or a proton at each O, or a hydride beside each metal atom, relaxed, undid that and relaxed again, and kept any form that was over 0.04 eV lower with no O–O or metal–metal bond. A wider search can still find lower ones. A sputtered or ALD film isn't made so, and its structure may differ.", "known_errors": "At three sites in r²SCAN with a whole hole, a 3×3×3 mesh in place of the four k-points changed the cross-section by 1% on average, and moved the edge and peaks by at most 0.1 eV, though a faint peak can come or go. No larger cell was tried, and no second code has repeated a spectrum.", "lab_check": "Six measured peaks of crystalline β-Ga₂O₃, In₂O₃ and Mg(OH)₂ were compared with our nearest ones. On the scale that we had fixed beforehand, from the highest peaks of ZnO and MgO, r²SCAN's with a whole hole were 1.0 eV off on average, or 30% of the peaks' spacing, which misses our bar of 15%. That matched different peaks of MgO, so after seeing the spectra we set the scale here on ZnO alone. On it the miss is 0.5 eV (15%) with a whole hole in either functional, which is no fresh test. Half a hole does as well on the oxides, but gives no separate first peak in the hydroxide. The heights weren't checked, and we found no measured spectrum of a film like these or of a defect.", "series": "O K edges: added H atoms in amorphous In–Ga–Zn oxide (In:Ga:Zn = 3:2:1)", "cell": {"name": "cell 7, site 111", "atoms_with_no_defect": "In36 Ga24 Zn12 O102", "side_Å": 13.07, "film's_density_g/cm³": 6.15}, "charge": "+1", "hydrogen_is": "a hydroxyl", "atoms_within_4_Å_of_the_defect_or_described_below,_by_their_numbers_in_this_cell,_xyz_in_Å": "H 174: 0.00 0.00 0.00; O 111: 0.94 0.34 -0.12; O 117: -1.21 -1.04 0.33; In 19: 1.40 -0.78 -2.02; In 22: 1.35 0.73 2.09; Ga 38: 1.20 2.22 -0.72; O 158: -0.75 1.31 2.23; Ga 44: -1.85 -1.48 -1.36; O 114: -0.63 -0.90 -2.57; O 100: 1.39 -1.41 2.25; O 156: 0.92 1.36 -2.52; In 8: -2.45 0.00 1.81; In 13: -0.33 -2.58 1.58; O 90: -0.28 3.33 -0.23; O 163: 2.10 2.53 1.04; O 142: 3.10 -1.65 -0.65; O 147: -3.09 1.83 0.66; Zn 62: -3.21 1.34 -1.28; O 135: -1.70 -1.73 2.90; O 105: -3.45 -0.56 -1.50; In 33: -1.69 3.19 1.37; O 141: 3.46 0.43 1.68; O 122: -2.08 2.07 -2.69", "O": "atom 111", "is": "a hydroxyl's O", "neighbours_(and_how_many_O_each_metal_has)": "Ga at 1.99 Å (5 O), In at 2.25 Å (6 O), In at 2.28 Å (6 O); H at 1.008 Å", "from_the_defect_Å": 1.01, "in_the_perfect_film": "Ga at 1.85 Å (5 O), In at 2.08 Å (6 O), In at 2.15 Å (6 O)", "moved_from_there_Å": 0.26, "initial-state_shift_in_r²SCAN_eV": 0.82, "of_which_the_change_from_the_perfect_film_eV": 1.58, "absorption_in_the_perfect_film": {"cross-section_in_Mb_at_every_0.5_eV_from_528_eV": {"r²SCAN, whole hole": "0.00 0.00 0.00 0.00 0.02 0.07 0.17 0.30 0.41 0.54 0.69 0.90 0.96 0.76 0.65 0.60 0.53 0.49 0.47 0.49 0.61 0.78 0.89 0.87 0.71 0.61 0.58 0.57 0.54 0.48 0.41 0.37 0.36 0.36 0.33 0.32 0.35 0.38 0.38 0.37 0.35", "r²SCAN, half a hole": "0.00 0.00 0.00 0.02 0.05 0.11 0.20 0.31 0.42 0.51 0.61 0.80 0.93 0.90 0.84 0.75 0.66 0.56 0.50 0.53 0.68 0.82 1.00 1.05 0.92 0.80 0.74 0.69 0.66 0.60 0.52 0.48 0.47 0.42 0.39 0.41 0.43 0.44 0.45 0.42 0.37", "LAK, whole hole": "0.00 0.00 0.00 0.01 0.03 0.09 0.19 0.31 0.41 0.55 0.70 0.88 0.92 0.73 0.62 0.56 0.51 0.48 0.46 0.49 0.60 0.75 0.85 0.84 0.68 0.59 0.59 0.58 0.53 0.45 0.39 0.35 0.35 0.35 0.32 0.31 0.34 0.36 0.36 0.36 0.33"}, "peaks_in_eV_(and_Mb)": {"r²SCAN, whole hole": "533.8 (0.97), 539.2 (0.90), 546.9 (0.38)", "r²SCAN, half a hole": "534.0 (0.93), 539.3 (1.06), 546.9 (0.45)", "LAK, whole hole": "533.8 (0.94), 539.2 (0.87), 547.2 (0.36)"}, "edge_eV": {"r²SCAN, whole hole": 531.29, "r²SCAN, half a hole": 531.22, "LAK, whole hole": 531.25}, "mean_energy_eV": {"r²SCAN, whole hole": 538.68, "r²SCAN, half a hole": 538.92, "LAK, whole hole": 538.63}}, "absorption_with_the_defect": {"cross-section_in_Mb_at_every_0.5_eV_from_528_eV": {"r²SCAN, whole hole": "0.00 0.00 0.00 0.00 0.00 0.00 0.00 0.00 0.02 0.08 0.19 0.33 0.47 0.65 0.80 0.79 0.68 0.67 0.80 0.84 0.86 0.89 1.03 1.15 1.14 1.16 1.11 0.98 0.80 0.61 0.47 0.41 0.39 0.34 0.30 0.31 0.31 0.30 0.27 0.28 0.31", "r²SCAN, half a hole": "0.00 0.00 0.00 0.00 0.00 0.00 0.00 0.02 0.05 0.12 0.22 0.33 0.45 0.58 0.73 0.79 0.67 0.62 0.66 0.64 0.60 0.58 0.69 0.90 1.12 1.39 1.60 1.54 1.39 1.08 0.77 0.64 0.56 0.47 0.44 0.43 0.41 0.35 0.34 0.36 0.38", "LAK, whole hole": "0.00 0.00 0.00 0.00 0.00 0.00 0.00 0.00 0.02 0.07 0.17 0.31 0.46 0.64 0.78 0.78 0.72 0.70 0.79 0.83 0.85 0.88 0.97 1.10 1.08 1.08 1.05 0.96 0.82 0.65 0.51 0.42 0.40 0.35 0.30 0.30 0.30 0.30 0.27 0.26 0.29"}, "peaks_in_eV_(and_Mb)": {"r²SCAN, whole hole": "535.2 (0.82), 540.5 (1.16)", "r²SCAN, half a hole": "535.4 (0.80), 541.1 (1.61)", "LAK, whole hole": "535.2 (0.80), 539.6 (1.10)"}, "edge_eV": {"r²SCAN, whole hole": 533.21, "r²SCAN, half a hole": 533.13, "LAK, whole hole": 533.28}, "mean_energy_eV": {"r²SCAN, whole hole": 539.6, "r²SCAN, half a hole": 540.24, "LAK, whole hole": 539.6}}, "change_from_the_perfect_film_eV": {"edge": {"r²SCAN, whole hole": 1.92, "r²SCAN, half a hole": 1.91, "LAK, whole hole": 2.03}, "mean energy": {"r²SCAN, whole hole": 0.92, "r²SCAN, half a hole": 1.32, "LAK, whole hole": 0.98}}, "run_times": ["r²SCAN ground state, with core levels and field gradients, in VASP, 2 runs (174 to 175 atoms): 1,096 to 1,296 s each on 16 vCPUs (AMD EPYC, Intel Xeon).", "r²SCAN single point with a core hole, and its absorption at that density, in VASP, 2 runs (174 to 175 atoms): 2,346 to 2,757 s each on 16 vCPUs (AMD EPYC, Intel Xeon).", "r²SCAN single point with half a core hole, and its absorption at that density, in VASP, 2 runs (174 to 175 atoms): 2,526 to 2,693 s each on 16 vCPUs (AMD EPYC).", "LAK single point with a core hole, and its absorption at that density, in VASP, 2 runs (174 to 175 atoms): 2,609 to 2,652 s each on 16 vCPUs (AMD EPYC).", "LAK ground state, with core levels and field gradients, in VASP, 2 runs (174 to 175 atoms): 712 to 807 s each on 16 vCPUs (Intel Xeon)."]}